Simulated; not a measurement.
{"formula": "CrN", "space_group": "Fm-3m", "property": "shifts of the vibrations at Γ with pressure", "method": {"name": "harmonic modes at Γ, from force constants by displacements in r²SCAN, in cells with 1% less and more volume, with the shape and atoms relaxed, in the same magnetic order", "program": "The DFT code, with our own scripts for the modes and their slopes", "known_error": "We haven't tested a magnet's slopes against measurement, but in 14 insulators without moments, half of 62 measured slopes, all under 10 cm⁻¹ per GPa, were met within 0.4."}, "notes": ["A Grüneisen parameter is −d ln ν/d ln V, and a slope is that times the frequency over the bulk modulus, both at zero pressure and 0 K.", "Polar modes are taken at their transverse frequencies.", "The magnetic order lowers the symmetry, and so splits some lines. Their means are given.", "In our tests, two codes' Grüneisen parameters differed by up to 0.15 for lines above 170 cm⁻¹, and mostly by up to 0.4 for those from 90 to 150, and none under 90 was compared.", "The remaining notes are on the crystal's structure and ground state.", "r²SCAN can choose the wrong magnetic order, or give one to a crystal that really has none."], "caution": "The crystal's structure or ground state is in some doubt; see the notes after the results.", "structure": {"cell": {"a": 4.142}, "sites": [["Cr", "4a", 0, 0, 0], ["N", "4b", 0.5, 0.5, 0.5]], "relaxed_in": "r²SCAN", "starting_structure": "a measured one from the Crystallography Open Database"}, "values": {"highest_mode_slope_cm-1_per_GPa": 4.1, "highest_mode_gruneisen_parameter": 2.83, "least_gruneisen_parameter_of_modes_from_50_cm-1": 2.83, "modes": [{"frequency_cm-1": 382, "symmetry": "T1u", "allowed_in": "infrared", "gruneisen_parameter": 2.83, "slope_cm-1_per_GPa": 4.1, "kinetic_energy_and_motion": "N 79%, Cr 21%"}], "bulk_modulus_GPa": 266}, "measured": ["The measured highest infrared-active phonon that isn't an LO mode is about 403 cm⁻¹, at room temperature, by far-infrared ellipsometry, on a film (Dinh et al., arXiv:2511.22484, 2025).", "A measured frequency includes anharmonicity, which a harmonic one leaves out, and a mode that the measurement doesn't see can lie higher.", "Measured: bulk modulus 257 GPa (powder, 300 K, synchrotron X-ray diffraction in a large-volume press)."], "ground_state": {"method": "r²SCAN", "program": "dft", "energy_above_hull_meV_per_atom": 0, "magnetic_order": "antiferromagnetic"}, "notes_on_the_results": {"notes": ["A separate calculation of its harmonic spectrum, by frozen waves, found no imaginary mode at its own wavevectors.", "The remaining notes are on the crystal's structure and ground state.", "In its magnetic order, a distortion strains the crystal by up to 1.7% and shifts atoms by up to 0.08 Å, which is averaged out in the structure that is given.", "Calculated moments can open a gap as narrow as this crystal's in one that is really a metal, as r²SCAN's do in TaSe₂, though a real gap may also be wider."]}, "run_times": {"this_property": ["r²SCAN relaxation in a fixed cell, 6 runs (8 atoms, 540 k-points, spin-polarised): from 10 s (1 step) to 39 s (2 steps) on 16 vCPUs (Intel Xeon), summing to 2.1 min.", "r²SCAN finite-difference Γ-point phonons with their ground state, 3 runs (8 atoms, 540 k-points, spin-polarised): 1.7 to 5.2 min each on 16 vCPUs (Intel Xeon), summing to 8.7 min.", "Together these used 2.9 vCPU-hours."]}}